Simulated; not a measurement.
{"formula": "Na3Mn2ZrSe6", "space_group": "C2/m", "property": "plasma frequency and Fermi velocity", "method": {"name": "r²SCAN", "program": "The DFT code and BoltzTraP2 26.3.1", "known_error": "In our tests on 28 metals, its plasma frequencies missed the measured ones by 13% in the median and were mostly too high, most of all in the magnets Fe and FeSn, at 1.7 and 2.6 times the measured."}, "notes": ["BoltzTraP2 interpolated the bands from 1720 irreducible k-points. The sums over the Fermi surface are at 300 K, without spin–orbit coupling. The plasma frequency is Drude's, unscreened. All electrons are taken to have one mean free path λ, which isn't calculated. Correlations that make electrons heavier are left out.", "These are the figures of the magnetic order that is given, and can change much with that order.", "The remaining notes are on the crystal's structure and ground state.", "Without a U, r²SCAN can turn an insulating sulfide or selenide with moments into a metal, as r²SCAN did GaV₄S₈ in our tests, though most such metals had no gap in HSE06 either.", "r²SCAN can give a metal moments that are too large, or that the real one lacks, and can choose the wrong order."], "values": {"plasma_frequency_eV": 1.1, "rms_fermi_velocity_1e5_m_per_s": 2.09, "resistivity_times_mean_free_path_1e-16_ohm_m2": 90.0, "lowest_plasma_frequency_eV": 0.65, "highest_plasma_frequency_eV": 1.49, "resistivity_times_mean_free_path_along_best_axis_1e-16_ohm_m2": 53.5, "resistivity_times_mean_free_path_along_worst_axis_1e-16_ohm_m2": 212, "spin_polarisation_of_current_percent": 100}, "structure": {"cell": {"a": 6.813, "b": 11.479, "c": 7.284, "beta": 108.71}, "sites": [["Na", "2a", 0, 0, 0], ["Na", "4g", 0, 0.3349, 0], ["Mn", "4h", 0, 0.1687, 0.5], ["Zr", "2d", 0, 0.5, 0.5], ["Se", "4i", 0.2303, 0, 0.7096], ["Se", "8j", 0.2332, 0.3312, 0.7193]], "relaxed_in": "r²SCAN", "starting_structure": "a calculated one from the Alexandria database"}, "ground_state": {"method": "r²SCAN", "program": "dft", "energy_above_hull_meV_per_atom": 19, "magnetic_order": "ferromagnetic"}, "notes_on_the_results": {"notes": ["The plasma frequency is 1.49 eV along b, 1.01 at 3° from the normal to the bc plane and 0.65 at 3° from c, with a root mean square of 1.10.", "The resistivity times λ is 53.5 × 10⁻¹⁶ Ω m² along b, 100 normal to the bc plane and 212 along c, with a harmonic mean of 90.0.", "The mean plasma frequency is 1.10 eV for the majority spin and 0.00 eV for the minority spin, which add in squares. In these sums the two spins have 0.24 and 0.00 states per eV and atom. With one relaxation time, the current's spin polarisation is 100%, in favour of the majority spin.", "The remaining notes are on the crystal's structure and ground state.", "The ground state's Fermi level lies about 0.4 eV below a gap of about 0.7 eV, with 1 hole between them for every 12 atoms."]}, "run_times": {"this_property": ["r²SCAN single point with band energies, 9 runs (12 atoms, 384 k-points, spin-polarised): from 63 s (bands at 574 k-points) to 2.0 min (bands at 320 k-points) on 16 vCPUs, summing to 13 min.", "BoltzTraP2, band interpolation and Boltzmann transport, 4 runs (12 atoms, 6 bands): from 2 s (84 irreducible k-points) to 21 s (1,720 irreducible k-points) on 4 vCPUs, summing to 29 s.", "Together these used 3.6 vCPU-hours."]}}